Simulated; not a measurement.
{"formula": "NaTcCl5", "space_group": "C2/c", "property": "orbital make-up of the electronic states", "method": {"name": "r²SCAN+rVV10, with Löwdin's projections of the states", "program": "our DFT code", "known_error": "In our tests on 61 crystals, our DFT code and VASP agreed within 0.05 eV on a centre and 1 point on a share nine times in ten, but another choice of orbitals often changes a share by 10 to 60% of itself, and typically moves a centre by 0.1 eV, or by 0.3 for an early metal's d and 0.7 for a metal's p."}, "notes": ["Our DFT code projects the states on free atoms' orbitals, made orthogonal by Löwdin's method, and our own script averages over energy, so counts and shares are approximate.", "A shell's centre is the mean energy of the middle 80% of its filled states, over all its element's atoms, and its marks are the means around their 10% and 90% points. Its count includes its share of the bonds, so a formally empty shell has one too.", "Energies are from the valence-band top, and states are counted down to −12 eV, or −17 for Cl 3p. A shell may have gaps between its marks, so its centre is a mean and needn't be a level. Weight in a distant band can pull a mark far out, and the centre too.", "The shares of the highest filled and the lowest empty state are means over any states that are degenerate with them. Those within 0.3 eV can differ, since a flatter band nearby can outweigh that state.", "The rest of the states lies in shells that aren't named, such as most elements' outer s, or in no orbital, as between the atoms. Most metals' empty p shells aren't projected on, so their neighbours' counts and shares take in part of that weight.", "The remaining notes are on the crystal's structure and ground state.", "Without a U, the gap in r²SCAN+rVV10 of a compound with moments on an open d shell can be several times too narrow.", "r²SCAN+rVV10 can choose the wrong magnetic order, or give one to a crystal that really has none."], "caution": "The crystal's structure or ground state is in some doubt; see the notes after the results.", "values": {"filled_shells": {"Tc 4d": {"electrons_per_atom": 5.1, "centre_eV": -3.01, "lower_mark_eV": -4.8, "upper_mark_eV": -0.3}, "Cl 3p": {"electrons_per_atom": 5.4, "centre_eV": -2.43, "lower_mark_eV": -4.5, "upper_mark_eV": -0.8}}, "shares_within_0.3_eV_of_the_valence_band_top_percent": {"Cl 3p": 60, "Tc 4d": 38, "the rest": 2}, "shares_within_0.3_eV_of_the_conduction_band_bottom_percent": {"Tc 4d": 67, "Cl 3p": 28, "the rest": 4}, "shares_of_the_highest_filled_state_percent": {"Cl 3p": 68, "Tc 4d": 31, "the rest": 1}, "shares_of_the_lowest_empty_state_percent": {"Tc 4d": 65, "Cl 3p": 30, "the rest": 5}}, "structure": {"cell": {"a": 7.421, "b": 10.889, "c": 8.646, "beta": 106.81}, "sites": [["Na", "4e", 0, 0.4007, 0.25], ["Tc", "4a", 0, 0, 0], ["Cl", "4e", 0, 0.0991, 0.25], ["Cl", "8f", 0.1326, 0.1809, 0.6245], ["Cl", "8f", 0.197, 0.4206, 0.9673]], "relaxed_in": "r²SCAN+rVV10", "starting_structure": "a calculated one from the Alexandria database"}, "ground_state": {"method": "r²SCAN+rVV10", "program": "our DFT code", "energy_above_hull_meV_per_atom": 48, "magnetic_order": "antiferromagnetic"}, "notes_on_the_results": {"notes": ["The remaining notes are on the crystal's structure and ground state.", "The crystal's relaxation moved far from the starting structure.", "The crystal's strongest bonds, judged by their lengths, formed layers before its relaxation, and now form a three-dimensional network."]}, "run_times": {"this_property": ["Our DFT code, r²SCAN+rVV10 single point with density of states (28 atoms, 36 k-points, 280-point k-mesh for the density of states, spin-polarised): 3.0 min on 16 vCPUs (Intel Xeon)."]}}